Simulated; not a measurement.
{"formula": "Cs3MnH5", "space_group": "I4/mcm", "property": "band gap", "method": {"name": "HSE06, without phonons or spin–orbit coupling", "program": "dft", "known_error": "In our tests on 44 magnetic insulators of 3d metals, HSE06 missed the measured gap, mostly an edge of absorption, by 0.7 eV on average, and was usually too wide."}, "notes": ["Whether the gap is direct is judged in the zone of the magnetic cell, which is twice as large as the crystal's primitive cell and folds its bands.", "Excitations within a partly filled d shell can absorb light far below this gap.", "The remaining notes are on the crystal's structure and ground state.", "r²SCAN can choose the wrong magnetic order, or give one to a crystal that really has none."], "values": {"band_gap_eV": 3.43, "gap_type": "indirect, but nearly direct", "least_direct_gap_eV": 3.44}, "structure": {"cell": {"a": 8.33, "c": 12.57}, "sites": [["Cs", "4a", 0, 0, 0.25], ["Cs", "8h", 0.1806, 0.6806, 0], ["Mn", "4b", 0, 0.5, 0.25], ["H", "4c", 0, 0, 0], ["H", "16l", 0.1202, 0.6202, 0.3346]], "relaxed_in": "r²SCAN", "starting_structure": "a calculated one from the Materials Project"}, "ground_state": {"method": "r²SCAN", "program": "dft", "energy_above_hull_meV_per_atom": 0, "band_gap_eV": 2.53, "magnetic_order": "antiferromagnetic"}, "run_times": {"this_property": ["HSE06 single point with band energies (36 atoms, 8 k-points, bands at 4 k-points, spin-polarised): 38 s on 32 vCPUs (AMD EPYC)."]}}